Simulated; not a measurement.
{"formula": "ZnPaBr6", "space_group": "C2/m", "property": "effective masses", "method": {"name": "r²SCAN+rVV10 without spin–orbit coupling or phonons, as the bare bands' conductivity masses, averaged over each edge's carriers at 300 K", "program": "The DFT code and BoltzTraP2 26.3.1", "known_error": "We have no test on magnets or on bands as narrow as its holes', whose masses depend strongly on the functional, and whose real carriers often hop as small polarons."}, "notes": ["A carrier's mass is the harmonic mean over directions.", "The distance to the next band is the least at one k-point, among the states within 0.1 eV of the edge.", "A density-of-states mass is that of one band with both spins which would hold as many carriers.", "The moments are held in their order, which a real crystal may have lost at 300 K. Another order, even of nearly the same energy, can halve or double a heavy mass.", "Values are capped at 50 mₑ. A heavier mass is only rough, and the interpolation's noise can make it far too light.", "In reality an actinide's 5f bands are much changed by spin–orbit coupling and by correlation, which are left out, so the figures for any edge that is made of them are only a rough guide.", "Coordinates of k are in the reciprocal axes of the conventional cell.", "The remaining notes are on the crystal's structure and ground state.", "Few compounds of Pa have been made, so a missing competing phase is likelier than usual.", "A partly filled 5f shell has several states in r²SCAN, and a calculation can end in one that is up to 0.1 eV per atom above the lowest, with another gap and another ranking of the magnetic orders.", "r²SCAN puts the filled 5f levels of protactinium too high and the empty ones too low, so the real gap may be much wider than r²SCAN's, as it was by 1.5 to 2 eV in our tests of three dioxides.", "With spin–orbit coupling a gap in r²SCAN+rVV10 is usually too narrow, so it needn't be nearer the real one than the gap without.", "r²SCAN+rVV10 can choose the wrong magnetic order, or give one to a crystal that really has none."], "caution": "Some of these results are doubtful; see the notes after them.", "values": {"electron_mass_mₑ": 1.9, "electron_masses_by_direction_mₑ": {"along [10−1]": 1.3, "along [101]": 1.6, "along b": 5.9}, "electron_mass_within_layers_mₑ": 1.4, "electron_density_of_states_mass_mₑ": 1.9, "effective_density_of_conduction_states_at_300_K_per_cm3": 6.8e+19, "conduction_bottom_at": "near k = (0.27, 0, −0.23)", "distance_to_the_next_conduction_band_of_its_spin_eV": 0.22, "distance_to_the_conduction_bottom_of_the_other_spin_eV": 0.39, "hole_mass_mₑ": "over 50", "hole_masses_by_direction_mₑ": {"along b": "over 50", "at 4° from a": "over 50", "at 4° from the normal to the ab plane": "over 50"}, "hole_mass_within_layers_mₑ": "over 50", "hole_density_of_states_mass_mₑ": 22, "effective_density_of_valence_states_at_300_K_per_cm3": 2.7e+21, "valence_top_at": "Γ", "distance_to_the_next_valence_band_of_its_spin_eV": 1.94, "distance_to_the_valence_top_of_the_other_spin_eV": 1.98}, "structure": {"cell": {"a": 6.713, "b": 11.644, "c": 6.708, "beta": 109.05}, "sites": [["Zn", "2a", 0, 0, 0], ["Pa", "2d", 0, 0.5, 0.5], ["Br", "4i", 0.2505, 0, 0.7563], ["Br", "8j", 0.2265, 0.1614, 0.2331]], "relaxed_in": "r²SCAN+rVV10", "starting_structure": "a calculated one from the Alexandria database"}, "ground_state": {"method": "r²SCAN+rVV10", "program": "dft", "energy_above_hull_meV_per_atom": 71, "magnetic_order": "ferromagnetic", "kind_of_order_is_decided_in_this_method": false}, "notes_on_the_results": {"notes": ["The valence band comes within 0.02 eV of its top at a point near k = (0.27, 0, −0.23) too.", "Holes, whose edge lies at Γ: 290 mₑ along b, 460 at 4° from a and 1000 at 4° from the normal to the ab plane, with a harmonic mean of 450. Within the layers the mass runs from 460 mₑ at 4° from a to 1000 at 4° from the normal to the ab plane, with a harmonic mean of 630. Their band comes within 0.02 eV of that edge at a point near k = (0.27, 0, −0.23), where the gap counts as direct. Their density-of-states mass, that of one band with both spins which would hold as many carriers as all their valleys do, is 22.4 mₑ. At the edge's own wavevector, the next band of its spin lies 2.11 eV lower. Among the states within 0.1 eV of the edge, that vertical distance falls to about 1.94 eV. The other spin's edge lies about 1.98 eV lower.", "HSE06 puts the conduction bottom at Γ, so the electrons' masses may differ from these.", "The gap of these bands, 0.95 eV, is well under HSE06's, 2.71, so their edges may be other states than the real ones, or have other shapes.", "The remaining notes are on the crystal's structure and ground state.", "The ground state's moments on protactinium are the spins alone, without the orbital moments that spin–orbit coupling brings. The real moments on protactinium, and their order, may be quite different, or they may vanish.", "The magnetic order is undecided, since the lowest states are too close to rank with confidence.", "The gap depends on the order: in r²SCAN+rVV10 and on the same k-points, another state, with opposed spins and no net moment, has a gap that is 0.10 eV wider."]}, "run_times": {"this_property": ["r²SCAN+rVV10 single point with band energies, 6 runs (8 atoms, 192 k-points, spin-polarised): from 7 s (bands at 1 k-point) to 14 s (bands at 320 k-points) on 16 vCPUs (AMD EPYC), summing to 66 s.", "BoltzTraP2, band interpolation and Boltzmann transport (8 atoms, 6 bands, 548 irreducible k-points): 6 s on 4 vCPUs (AMD EPYC).", "Together these used 18 vCPU-minutes."]}}